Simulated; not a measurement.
{"formula": "CaNi4Cu", "space_group": "P-6m2", "property": "electric field gradients and quadrupole couplings", "method": {"name": "r²SCAN", "program": "our DFT code", "known_error": "In our tests on 74 crystals, none a known magnet or with a U, 83 quadrupole couplings lay typically 10% from the measured ones, but small ones can be far off, and in four salts with nearly degenerate d orbitals Fe's Mössbauer splittings were mostly 1.6 to 3 times too large."}, "notes": ["The gradients are for atoms at rest. Vzz is the tensor's principal value of largest size. A coupling is the size of eQVzz/h, for the isotope's tabulated quadrupole moment Q (Stone, IAEA, INDC(NDS)-0833, 2021). A site's number counts its element's sites in the structure's order.", "The gradients are those of the magnetic state, whose order, uneven filling of the orbitals or slight distortion can give a site a gradient or an asymmetry that the structure's symmetry forbids. Where it makes a site's atoms differ, the largest is given. An NQR line leaves out the hyperfine field of that order, which would split it.", "The remaining notes are on the crystal's structure and ground state.", "r²SCAN can give a metal moments that are too large, or that the real one lacks, and can choose the wrong order."], "caution": "Some of these results are doubtful; see the notes after them.", "structure": {"cell": {"a": 4.901, "c": 3.914}, "sites": [["Ca", "1a", 0, 0, 0], ["Ni", "1c", "1/3", "2/3", 0], ["Ni", "3k", 0.4992, 0.5008, 0.5], ["Cu", "1e", "2/3", "1/3", 0]], "relaxed_in": "r²SCAN", "starting_structure": "a guess, made by putting other elements into another crystal's structure, and relaxing or resizing it with learned potentials"}, "values": {"sites": {"Ca": {"Vzz_1e21_V_per_m2": 2.13, "asymmetry": 0.0, "isotope": "43Ca", "quadrupole_coupling_size_MHz": 2.1, "highest_NQR_line_MHz": 0.451}, "Ni1": {"Vzz_1e21_V_per_m2": 0.69, "asymmetry": 0.0, "isotope": "61Ni", "quadrupole_coupling_size_MHz": 2.69, "highest_NQR_line_MHz": 1.34}, "Ni2": {"Vzz_1e21_V_per_m2": -0.78, "asymmetry": 0.49, "isotope": "61Ni", "quadrupole_coupling_size_MHz": 3.05, "highest_NQR_line_MHz": 1.59}, "Cu": {"Vzz_1e21_V_per_m2": -4.32, "asymmetry": 0.0, "Vzz_axis": "along c", "isotope": "63Cu", "quadrupole_coupling_size_MHz": 23.0, "highest_NQR_line_MHz": 11.5}}}, "ground_state": {"method": "r²SCAN", "program": "our DFT code", "energy_above_hull_meV_per_atom": 0, "magnetic_order": "ferromagnetic"}, "notes_on_the_results": {"notes": ["By Löwdin's projections, Cu's d orbitals hold 9.74 electrons, and dxy + dx²−y² − (dxz + dyz)/2 − dz² is +0.05, with z along the axis of Vzz. These counts move charge from anions to cations, so they compare only between sites with like neighbours, and to about 0.03 electron. A positive imbalance makes Vzz more positive, but uneven p orbitals, which aren't counted, often outweigh it.", "The gradient at Ni1 and Ni2 is less sure than the known error says. In our repeats of gradients over 0.3 × 10²¹ V/m² that passed our other checks, our DFT code's and VASP's sizes differed by over a quarter at 17 of 48 sites of Ni and 12 of 44 of Ir, against 4% of all others.", "At Ca, Ni1 and Ni2, a coarser mesh of k-points may change the gradient by up to a quarter, or by 0.04 × 10²¹ V/m² where it is small."]}, "run_times": {"this_property": ["Our DFT code, r²SCAN single point with electric field gradients (6 atoms, 6,069 k-points, spin-polarised): 2.3 min on 16 vCPUs (AMD EPYC).", "Our DFT code, r²SCAN single point with electric field gradients (6 atoms, 2,704 k-points, spin-polarised): 2.3 min on 4 vCPUs (AMD EPYC).", "Our DFT code, r²SCAN single point (6 atoms, 1,300 k-points, spin-polarised): 78 s on 4 vCPUs (AMD EPYC).", "Together these used 51 vCPU-minutes."]}}